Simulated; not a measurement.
{"formula": "Rb2Mg3HgF12", "space_group": "R-3m", "property": "orbital make-up of the electronic states", "method": {"name": "r²SCAN, with Löwdin's projections of the states", "program": "our DFT code", "known_error": "In our tests on 61 crystals, our DFT code and VASP agreed within 0.05 eV on a centre and 1 point on a share nine times in ten, but another choice of orbitals often changes a share by 10 to 60% of itself, and typically moves a centre by 0.1 eV, or by 0.3 for an early metal's d and 0.7 for a metal's p."}, "notes": ["Our DFT code projects the states on free atoms' orbitals, made orthogonal by Löwdin's method, and our own script averages over energy, so counts and shares are approximate.", "A shell's centre is the mean energy of the middle 80% of its filled states, over all its element's atoms, and its marks are the means around their 10% and 90% points. Its count includes its share of the bonds, so a formally empty shell has one too.", "What a shell has below the lowest energy that is counted, as in the 2s bands of N, O and F, is left out, so its count can be short.", "Energies are from the valence-band top, and states are counted down to −12 eV, or −17 for Rb 4p and Hg 5d. A shell may have gaps between its marks, so its centre is a mean and needn't be a level. Weight in a distant band can pull a mark far out, and the centre too.", "The shares of the highest filled and the lowest empty state are means over any states that are degenerate with them. Those within 0.3 eV can differ, since a flatter band nearby can outweigh that state.", "The rest of the states lies in shells that aren't named, such as most elements' outer s, or in no orbital, as between the atoms. Most metals' empty p shells aren't projected on, so their neighbours' counts and shares take in part of that weight.", "These states are calculated without spin–orbit coupling, which would split Hg 5d and Rb 4p.", "The remaining notes are on the crystal's structure and ground state.", "r²SCAN can choose the wrong magnetic order, or give one to a crystal that really has none."], "structure": {"cell": {"a": 7.281, "c": 18.378}, "sites": [["Rb", "6c", 0, 0, 0.4007], ["Mg", "9d", 0.5, 0, 0.5], ["Hg", "3a", 0, 0, 0], ["F", "18h", 0.1293, 0.8707, 0.1806], ["F", "18h", 0.1445, 0.8555, 0.9443]], "relaxed_in": "r²SCAN", "starting_structure": "a calculated one from the Alexandria database"}, "values": {"filled_shells": {"Rb 4p": {"electrons_per_atom": 6.0, "centre_eV": -7.55, "lower_mark_eV": -7.8, "upper_mark_eV": -7.4}, "Hg 5d": {"electrons_per_atom": 9.3, "centre_eV": -5.94, "lower_mark_eV": -7.1, "upper_mark_eV": -2.1}, "F 2p": {"electrons_per_atom": 5.7, "centre_eV": -1.76, "lower_mark_eV": -3.8, "upper_mark_eV": -0.5}}, "shares_within_0.3_eV_of_the_valence_band_top_percent": {"F 2p": 99, "the rest": 1}, "shares_within_0.3_eV_of_the_conduction_band_bottom_percent": {"F 2p": 72, "Hg 5d": 27, "the rest": 1}, "shares_of_the_highest_filled_state_percent": {"F 2p": 99}, "shares_of_the_lowest_empty_state_percent": {"F 2p": 71, "Hg 5d": 27, "the rest": 2}, "other_spins_edge_below_the_valence_band_top_eV": 0.05, "other_spins_edge_above_the_conduction_band_bottom_eV": 4.73, "top_and_bottom_have_opposite_spins": false}, "ground_state": {"method": "r²SCAN", "program": "our DFT code", "energy_above_hull_meV_per_atom": 62, "magnetic_order": "ferromagnetic"}, "notes_on_the_results": {"notes": ["The highest energy at which Rb 4p holds most of the states is −7.35 eV, with no empty range between that and the next filled states.", "The remaining notes are on the crystal's structure and ground state.", "The spins lie 7.3 Å or more apart and hardly couple, so they would be paramagnetic at all but the lowest temperatures.", "At its size, the gap in r²SCAN is typically 20 to 40% too narrow, by our tests, and can be under half the real one."]}, "run_times": {"this_property": ["Our DFT code, r²SCAN single point with density of states (18 atoms, 5×5×5 k-mesh, 10×10×10 k-mesh for the density of states, spin-polarised): 64 s on 16 vCPUs (Intel Xeon)."]}}